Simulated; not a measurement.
{"formula": "CaMg3Sn2", "space_group": "C2/m", "property": "orbital make-up of the electronic states", "method": {"name": "r²SCAN, with Löwdin's projections of the states", "program": "our DFT code", "known_error": "In our tests on 61 crystals, our DFT code and VASP agreed within 0.05 eV on a centre and 1 point on a share nine times in ten, but another choice of orbitals often changes a share by 10 to 60% of itself, and typically moves a centre by 0.1 eV, or by 0.3 for an early metal's d and 0.7 for a metal's p."}, "notes": ["Our DFT code projects the states on free atoms' orbitals, made orthogonal by Löwdin's method, and our own script averages over energy, so counts and shares are approximate.", "A shell's centre is the mean energy of the middle 80% of its filled states, over all its element's atoms, and its marks are the means around their 10% and 90% points. Its count includes its share of the bonds, so a formally empty shell has one too.", "Energies are from the Fermi level, and states are counted down to −17 eV. A shell may have gaps between its marks, so its centre is a mean and needn't be a level. Weight in a distant band can pull a mark far out, and the centre too.", "Densities of states are of both spins, and are converged to about 5%, except beside narrow peaks and in dips. Those at the Fermi level are averaged over about 0.1 eV, so beside a steep edge they take in its tail.", "The rest of the states lies in shells that aren't named, such as most elements' outer s, or in no orbital, as between the atoms. Most metals' empty p shells aren't projected on, so their neighbours' counts and shares take in part of that weight.", "The empty d shell of Ca is projected on for the shares, and not for the counts.", "The d shell of Ca is wide enough to take in part of the neighbours' states, so its weight at the Fermi level can be too high.", "These states are calculated without spin–orbit coupling, which would split Sn 5p."], "structure": {"cell": {"a": 18.779, "b": 4.509, "c": 11.457, "beta": 104.35}, "sites": [["Ca", "2a", 0, 0, 0], ["Ca", "4i", 0.1516, 0, 0.7003], ["Mg", "2d", 0, 0.5, 0.5], ["Mg", "4i", 0.0413, 0, 0.3467], ["Mg", "4i", 0.2125, 0, 0.3899], ["Mg", "4i", 0.3222, 0, 0.027], ["Mg", "4i", 0.3798, 0, 0.7907], ["Sn", "4i", 0.1974, 0, 0.1365], ["Sn", "4i", 0.3575, 0, 0.5263], ["Sn", "4i", 0.4622, 0, 0.2041]], "relaxed_in": "r²SCAN", "starting_structure": "a calculated one from the Alexandria database"}, "values": {"filled_shells": {"Sn 5s": {"electrons_per_atom": 1.7, "centre_eV": -7.4, "lower_mark_eV": -8.6, "upper_mark_eV": -3.8}, "Sn 5p": {"electrons_per_atom": 4.3, "centre_eV": -2.11, "lower_mark_eV": -4.2, "upper_mark_eV": -0.5}}, "states_at_the_fermi_level_per_eV_per_atom": 0.27, "mean_states_per_eV_per_atom_in_ranges_from_the_fermi_level": {"−1.5 to 0 eV": 0.46, "−0.3 to 0 eV": 0.34, "0 to 0.3 eV": 0.22, "0 to 1.5 eV": 0.28}, "shares_at_the_fermi_level_percent": {"Sn 5p": 68, "Ca 3d": 13, "Sn 5s": 1, "the rest": 18}, "states_at_the_fermi_level_per_eV_per_atom_of_its_element": {"Ca 3d": 0.21, "Sn 5s": 0.011, "Sn 5p": 0.55}}, "ground_state": {"method": "r²SCAN", "program": "our DFT code", "energy_above_hull_meV_per_atom": 89, "magnetic_order": "none"}, "notes_on_the_results": {"notes": ["Within 1.5 eV of the Fermi level the density of states, per eV and atom and averaged over about 0.1 eV, is highest (0.56) at −1.35 eV. Within 1.5 eV of the Fermi level it is lowest (0.14) at +0.50 eV."]}, "run_times": {"this_property": ["Our DFT code, r²SCAN single point with density of states, 2 runs (18 atoms, 256 k-points, 1,350-point k-mesh for the density of states): 1.8 min each on 16 vCPUs (AMD EPYC).", "Of these, the runs added for the analysis of the shells (methods run: r²SCAN) used 28 vCPU-minutes.", "Of these, the runs added for the analysis of the Fermi level (methods run: r²SCAN) used 29 vCPU-minutes.", "A calculation may also rest on runs that weren't added for it."]}}